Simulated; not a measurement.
{"formula": "Ge4SeS3", "space_group": "P-1", "property": "a dopant's or impurity's charge states, levels and formation energy", "of": {"defect": "Si on Se's site"}, "series": ["Guests on Se's site in Ge4SeS3 (P-1)", "Si on Se's site in different crystals"], "results": {"r²SCAN+rVV10": {"method": {"name": "r²SCAN+rVV10 supercell at one k-point, searched from several starting structures in PBEsol, corrected for its size, and set against HSE06's band edges, with the energies of the states that are stable or nearly so from a larger supercell of 144 atoms at four k-points", "program": "VASP 6.6.1 for the supercells and the alignment of the band edges, and our DFT code for the host's permittivities, gap in HSE06 and competing phases, with our own scripts for the search, the relaxations and the size correction", "known_error": "As it's run here, against 16 measured levels of s and p elements on a site (12 in Si or Ge), this method was 0.09 eV off on average, or 7% of the gap (34% at worst), where guessing mid-gap is 31% off. That passed our mark. It gave no value for 2 more. The tests of the method as it's run here weren't blind: the calculation, and our rules for which values count, were refined after results on those cases had been seen, though nothing was fitted to them. Formation energies were checked only for 8 interstitial 3d metals in Si, and were 0.43 eV (16%) from measured ones on average, and mostly too low.", "formation_energies": "They are VASP's, all raised by 0.03 eV, which is our DFT code's difference from it on single points at a charge of −2, each with its own elements. That is because VASP's PAW files here are lighter."}, "values": {"host_band_gap_in_HSE06_eV": 1.62, "stable_charges": [4, 2, 1, 0, -2], "further_charges_may_be_stable": true, "transition_levels": [{"charges": "+4/+2", "above_valence_band_eV": 0.06, "below_conduction_band_eV": 1.56}, {"charges": "+2/+1", "above_valence_band_eV": 0.2, "below_conduction_band_eV": 1.42}, {"charges": "+1/0", "above_valence_band_eV": 0.32, "below_conduction_band_eV": 1.3}, {"charges": "0/-2", "above_valence_band_eV": 0.62, "below_conduction_band_eV": 1.0}], "formation_energy_with_fermi_level_at_valence_band_top_eV": {"+4": 2.56, "+3": 2.92, "+2": 2.68, "+1": 2.87, "0": 3.19, "-1": 3.82, "-2": 4.43}, "formation_energy_with_fermi_level_in_mid_gap_eV": 2.81, "growth_for_these_energies": {"favours_the_defect": "most", "chemical_potentials_from_elements_at_0_K_eV": {"Si": -1.06, "Se": -0.48}, "in_equilibrium_with": ["the phases into which the crystal would decompose, in its place", "elemental Ge", "solid GeSe from Alexandria", "solid GeS₂ from the Materials Project", "solid GeSiS₄ from Alexandria"]}, "unpaired_electrons": {"+4": 0, "+2": 0, "+1": 1, "0": 0, "-2": 0}}, "bader_charges": {"method": "Bader's partition of r²SCAN+rVV10's density in our DFT code, on VASP's structures and spins, in units of e. They are usually much smaller than formal charges.", "by_the_cell's_charge": {"+4": {"guest": 1.25, "atom_that_it_replaces": -0.68, "nearest_neighbours": [{"element": "Ge", "count": 2, "mean_charge": 0.68, "in_the_perfect_crystal": 0.8}, {"element": "S", "count": 2, "mean_charge": -1.04, "in_the_perfect_crystal": -0.86}]}, "+2": {"guest": 0.95, "atom_that_it_replaces": -0.68, "nearest_neighbours": [{"element": "Ge", "count": 2, "mean_charge": 0.61, "in_the_perfect_crystal": 0.8}, {"element": "S", "count": 2, "mean_charge": -1.03, "in_the_perfect_crystal": -0.86}]}, "+1": {"guest": 0.5, "atom_that_it_replaces": -0.68, "nearest_neighbours": [{"element": "Ge", "count": 3, "mean_charge": 0.56, "in_the_perfect_crystal": 0.8}, {"element": "S", "count": 1, "mean_charge": -1.03, "in_the_perfect_crystal": -0.86}]}, "0": {"guest": 0.01, "atom_that_it_replaces": -0.68, "nearest_neighbours": [{"element": "Ge", "count": 3, "mean_charge": 0.53, "in_the_perfect_crystal": 0.8}]}, "−2": {"guest": -0.11, "atom_that_it_replaces": -0.68, "nearest_neighbours": [{"element": "Ge", "count": 4, "mean_charge": 0.45, "in_the_perfect_crystal": 0.8}]}}}, "second_code": {"method": "Our DFT code repeated the stable states in r²SCAN+rVV10 as single points on VASP's structures and spins, with its own PAW files and its own energies of the elements. It then searched each for a lower electronic state, with the spin free and the atoms held. The structures, the band edges, any change in a larger supercell and any hydrogen-like estimate are taken from the first calculation, so those aren't checked.", "levels_above_valence_band": {"(+4/+2)": {"VASP_eV": 0.06, "dft_eV": 0.06, "difference_as_percent_of_the_gap": 0.2}, "(+2/+1)": {"VASP_eV": 0.2, "dft_eV": 0.19, "difference_as_percent_of_the_gap": -0.4}, "(+1/0)": {"VASP_eV": 0.32, "dft_eV": 0.32, "difference_as_percent_of_the_gap": -0.1}, "(0/−2)": {"VASP_eV": 0.62, "difference_as_percent_of_the_gap": 0.7}}, "formation_energy_from_the_elements_in_mid_gap": {"VASP_eV": 2.21, "dft_eV": 2.24, "difference_as_percent": 1.2}, "search_by_charge": {"+4": "It found no state more than 0.05 eV lower.", "+2": "It found no state more than 0.05 eV lower.", "+1": "It found no state more than 0.05 eV lower.", "0": "It found no state more than 0.05 eV lower.", "−2": "It found no state more than 0.05 eV lower."}}, "g0w0": {"method": "Our DFT code ran G₀W₀ from r²SCAN, without spin–orbit coupling, on the host's own cell, with a k-mesh of 3×3×2, and on the defect's closed shells, with the supercell's 64 sites and one k-point. A closed shell's quasiparticle gives the level with the atoms held, and our own code corrects that for the cell's size, taking its charge as a point. VASP's energy of the relaxation that follows is added where an electron leaves, and subtracted where one arrives. A level that takes several electrons at once is the mean of its steps. These levels weren't converged in the cell's size or checked against measurements, and a d or f level can depend strongly on the functional from which G₀W₀ starts.", "host's_gap_eV": 1.77, "levels": {"(0/−2)": {"r²SCAN+rVV10's_level_as_percent_of_HSE06's_gap": 38, "G₀W₀'s_level_above_its_valence_band_eV": 0.74, "as_percent_of_its_gap": 42, "steps": [{"from_charge": 0, "to_charge": -1, "G₀W₀'s_level_with_the_atoms_held_eV": 1.05, "r²SCAN+rVV10's_relaxation_energy_eV": 0.23, "change_in_a_larger_supercell_eV": -0.05}, {"from_charge": -2, "to_charge": -1, "G₀W₀'s_level_with_the_atoms_held_eV": 0.54, "r²SCAN+rVV10's_relaxation_energy_eV": 0.1, "change_in_a_larger_supercell_eV": 0.06}]}}}}, "HSE06": {"method": {"name": "HSE06 supercell at one k-point, with the atoms relaxed from where r²SCAN+rVV10 left them after a search in PBEsol, and corrected for its size, with r²SCAN+rVV10's changes of energy in a larger supercell of 144 atoms at four k-points", "program": "Our DFT code, after the semilocal runs in VASP 6.6.1, with our own scripts for the search, the relaxations and the size correction", "known_error": "As it's run here, against 18 measured levels of s and p elements on a site (13 in Si or Ge), this method was 0.08 eV off on average, or 9% of the gap (36% at worst), and mostly too high, where guessing mid-gap is 32% off. That passed our mark. The tests of the method as it's run here weren't blind: the calculation, and our rules for which values count, were refined after results on those cases had been seen, though nothing was fitted to them."}, "values": {"host_band_gap_eV": 1.64, "stable_charges": [4, 2, 1, 0, -1, -2], "further_charges_may_be_stable": true, "transition_levels": [{"charges": "+4/+2", "above_valence_band_eV": 0.13, "below_conduction_band_eV": 1.5}, {"charges": "+2/+1", "above_valence_band_eV": 0.33, "below_conduction_band_eV": 1.31}, {"charges": "+1/0", "above_valence_band_eV": 0.39, "below_conduction_band_eV": 1.24}, {"charges": "0/-1", "above_valence_band_eV": 0.66, "below_conduction_band_eV": 0.98}, {"charges": "-1/-2", "above_valence_band_eV": 0.66, "below_conduction_band_eV": 0.97}], "capture_of_a_carrier": {"check_of_the_relaxation_energy": {"method": "r²SCAN+rVV10 in VASP, on its own structures, corrected for each cell's size", "in_the_first_supercell_at_one_k_point_eV": 0.69, "in_144_atoms_with_four_k_points_eV": 0.54, "note": "If the defect's level is nearly degenerate, those four can hide a real Jahn–Teller distortion, and that cell's value may itself be too low."}, "charge_before": -1, "captures": "electron", "zero_phonon_line_eV": 0.97, "relaxation_energy_eV": 0.27, "mean_phonon_energy_meV": 28, "huang_rhys_factor": 9.8, "classical_barrier_to_nonradiative_capture_eV": 0.45, "emission_peak_if_radiative_eV": 0.7, "emission_width_at_300_K_eV": 0.29}}}, "DD-RSH-CAM": {"method": {"name": "DD-RSH-CAM supercell at one k-point, with the atoms relaxed from where r²SCAN+rVV10 left them after a search in PBEsol, and corrected for its size, with r²SCAN+rVV10's changes of energy in a larger supercell of 144 atoms at four k-points", "program": "Our DFT code, after the semilocal runs in VASP 6.6.1, with our own scripts for the search, the relaxations and the size correction", "known_error": "As it's run here, against 16 measured levels of s and p elements on a site (13 in Si or Ge), this method was 0.10 eV off on average, or 10% of the gap (42% at worst), and mostly too high, where guessing mid-gap is 31% off. That passed our mark. It gave no value for 2 more. The tests of the method as it's run here weren't blind: the calculation, and our rules for which values count, were refined after results on those cases had been seen, though nothing was fitted to them."}, "values": {"host_band_gap_eV": 1.57, "stable_charges": [4, 2, 1, 0, -1, -2], "further_charges_may_be_stable": true, "transition_levels": [{"charges": "+4/+2", "above_valence_band_eV": 0.14, "below_conduction_band_eV": 1.43}, {"charges": "+2/+1", "above_valence_band_eV": 0.34, "below_conduction_band_eV": 1.24}, {"charges": "+1/0", "above_valence_band_eV": 0.39, "below_conduction_band_eV": 1.19}, {"charges": "0/-1", "above_valence_band_eV": 0.68, "below_conduction_band_eV": 0.9}, {"charges": "-1/-2", "above_valence_band_eV": 0.68, "below_conduction_band_eV": 0.89}], "capture_of_a_carrier": {"check_of_the_relaxation_energy": {"method": "r²SCAN+rVV10 in VASP, on its own structures, corrected for each cell's size", "in_the_first_supercell_at_one_k_point_eV": 0.69, "in_144_atoms_with_four_k_points_eV": 0.54, "note": "If the defect's level is nearly degenerate, those four can hide a real Jahn–Teller distortion, and that cell's value may itself be too low."}, "charge_before": -1, "captures": "electron", "zero_phonon_line_eV": 0.89, "relaxation_energy_eV": 0.24, "mean_phonon_energy_meV": 27, "huang_rhys_factor": 8.7, "classical_barrier_to_nonradiative_capture_eV": 0.45, "emission_peak_if_radiative_eV": 0.65, "emission_width_at_300_K_eV": 0.27}}}}, "formation_energy_from_the_elements_in_mid_gap": {"about": "The guest comes from its element at 0 K, and any atom that it replaces returns to its own, so no compound limits their chemical potentials. The Fermi level is in the middle of HSE06's gap, and each method has its own lowest charge there. The elements have r²SCAN's structures and magnetic orders in each method, but for weak moments and moves worth under 0.05 eV, and any change that r²SCAN found in a larger supercell is added in each. Unless it's noted otherwise, the r²SCAN and rev-vdW-DF2 values are VASP's, shifted by our DFT code's difference from it on single points in r²SCAN. The HSE06 value comes from the same code and supercells as its levels, with no dispersion forces. The rev-vdW-DF2 value comes from single points in VASP on r²SCAN's structures and spins, at each charge within 0.5 eV of the lowest in r²SCAN. HSE06's and rev-vdW-DF2's formation energies haven't been checked against measurements.", "r²SCAN+rVV10": {"program": "VASP, shifted towards our DFT code", "charge": -2, "energy_eV": 2.24}, "HSE06": {"program": "our DFT code", "charge": -2, "energy_eV": 2.31, "by_charge_with_fermi_level_at_valence_band_top_eV": {"+4": 1.63, "+2": 1.9, "+1": 2.23, "0": 2.62, "−1": 3.28, "−2": 3.94}}, "rev-vdW-DF2": {"program": "VASP, shifted towards our DFT code", "charge": -2, "energy_eV": 2.25}, "agreement": {"on_the_sign": "they agree", "spread_eV": 0.07, "spread_as_percent_of_the_mean_size": 3}}, "explaining_quantities": {"about": "These are for the first supercell, and the charges that came out stable, except those whose energy is only an estimate. Each functional relaxes from the last one's structure, and stops once it's predicted to gain under 8 meV more (16 in r²SCAN, after its first step), so distances may be a few hundredths of an Å off its own minimum, or still the last one's. One k-point can split bonds that should be equal, by as much as 6% for a soft centre in a narrow gap, and so a splitting of that size doesn't show a real distortion. A guest's move off its site may be false too. Orbitals are Kohn–Sham ones at the supercell's one k-point, which misses the band edges, and count from that functional's own valence-band top with no correction for the cell's charge, so they aren't transition levels. The nearest atoms needn't all be bonded.", "host_band_edges_on_r²SCAN+rVV10's_structure_with_the_mean_potentials_aligned": {"r²SCAN+rVV10": {"valence_band_top_eV": 0.0, "conduction_band_bottom_eV": 1.24}, "HSE06": {"valence_band_top_eV": -0.19, "conduction_band_bottom_eV": 1.43}}, "host_static_permittivity_in_r²SCAN_principal_values": [16.8, 17.2, 20.9], "r²SCAN+rVV10": {"moments_and_shares": "within VASP's atomic spheres", "nearest_atoms_of_the_replaced_atom_Å": {"Ge": [2.54, 2.55, 2.57]}, "by_charge": {"+4": {"nearest_atoms_Å": {"S": [2.19, 2.24], "Ge": [2.5, 2.61]}, "guest_off_its_site_Å": 2.25, "largest_move_of_a_host_atom_Å": 1.27, "the_cell's_moment_μB": 0, "highest_filled_orbital": {"eV": -0.28, "percent_on_the_guest": 1}, "lowest_empty_orbital": {"eV": 0.73, "percent_on_the_guest": 6}}, "+2": {"nearest_atoms_Å": {"S": [2.25, 2.27], "Ge": [2.46, 2.62]}, "guest_off_its_site_Å": 1.1, "largest_move_of_a_host_atom_Å": 0.96, "the_cell's_moment_μB": 0, "highest_filled_orbital": {"eV": -0.1, "percent_on_the_guest": 7}, "lowest_empty_orbital": {"eV": 1.28, "percent_on_the_guest": 5}}, "+1": {"nearest_atoms_Å": {"S": [2.27], "Ge": [2.45, 2.48, 2.49]}, "guest_off_its_site_Å": 1.04, "largest_move_of_a_host_atom_Å": 1.03, "the_cell's_moment_μB": 1, "moment_on_the_guest_μB": 0.05, "highest_filled_orbital": {"eV": 0.15, "percent_on_the_guest": 6}, "lowest_empty_orbital": {"eV": 0.47, "percent_on_the_guest": 8}}, "0": {"nearest_atoms_Å": {"Ge": [2.46, 2.49, 2.5, 3.01, 3.02]}, "guest_off_its_site_Å": 0.25, "largest_move_of_a_host_atom_Å": 0.35, "the_cell's_moment_μB": 0, "highest_filled_orbital": {"eV": -0.01, "percent_on_the_guest": 8}, "lowest_empty_orbital": {"eV": 0.6, "percent_on_the_guest": 20}}, "-2": {"nearest_atoms_Å": {"Ge": [2.45, 2.46, 2.46, 2.47]}, "guest_off_its_site_Å": 0.06, "largest_move_of_a_host_atom_Å": 0.98, "the_cell's_moment_μB": 0, "highest_filled_orbital": {"eV": 0.11}, "lowest_empty_orbital": {"eV": 1.31, "percent_on_the_guest": 0}}}}, "HSE06": {"moments_and_shares": "Hirshfeld's and Voronoi's, in our DFT code", "nearest_atoms_of_the_replaced_atom_Å": {"Ge": [2.54, 2.55, 2.56]}, "by_charge": {"+4": {"nearest_atoms_Å": {"S": [2.19, 2.23], "Ge": [2.51, 2.63]}, "guest_off_its_site_Å": 2.26, "largest_move_of_a_host_atom_Å": 1.29, "the_cell's_moment_μB": 0, "highest_filled_orbital": {"eV": -0.28, "percent_on_the_guest": 3}, "lowest_empty_orbital": {"eV": 1.17, "percent_on_the_guest": 8}}, "+2": {"nearest_atoms_Å": {"S": [2.24, 2.26], "Ge": [2.45, 2.62]}, "guest_off_its_site_Å": 1.1, "largest_move_of_a_host_atom_Å": 0.95, "the_cell's_moment_μB": 0, "highest_filled_orbital": {"eV": -0.08, "percent_on_the_guest": 10}, "lowest_empty_orbital": {"eV": 1.7, "percent_on_the_guest": 2}}, "+1": {"nearest_atoms_Å": {"S": [2.26], "Ge": [2.45, 2.48, 2.5]}, "guest_off_its_site_Å": 1.04, "largest_move_of_a_host_atom_Å": 1.02, "the_cell's_moment_μB": 1, "moment_on_the_guest_μB": 0.1, "highest_filled_orbital": {"eV": 0.2, "percent_on_the_guest": 9}, "lowest_empty_orbital": {"eV": 0.8}}, "0": {"nearest_atoms_Å": {"Ge": [2.45, 2.51, 2.51, 3.04, 3.05]}, "guest_off_its_site_Å": 0.26, "largest_move_of_a_host_atom_Å": 0.34, "the_cell's_moment_μB": 0, "highest_filled_orbital": {"eV": 0.01}, "lowest_empty_orbital": {"eV": 1.01, "percent_on_the_guest": 28}}, "-1": {"nearest_atoms_Å": {"Ge": [2.44, 2.46, 2.51, 2.52]}, "guest_off_its_site_Å": 0.11, "largest_move_of_a_host_atom_Å": 0.86, "the_cell's_moment_μB": 1, "moment_on_the_guest_μB": 0.17, "highest_filled_orbital": {"eV": 0.0, "percent_on_the_guest": 13}, "lowest_empty_orbital": {"eV": 0.69, "percent_on_the_guest": 16}}, "-2": {"nearest_atoms_Å": {"Ge": [2.45, 2.46, 2.46, 2.5]}, "guest_off_its_site_Å": 0.07, "largest_move_of_a_host_atom_Å": 0.95, "the_cell's_moment_μB": 0, "highest_filled_orbital": {"eV": 0.12, "percent_on_the_guest": 15}, "lowest_empty_orbital": {"eV": 1.72, "percent_on_the_guest": 1}}}}, "DD-RSH-CAM": {"moments_and_shares": "Hirshfeld's and Voronoi's, in our DFT code", "nearest_atoms_of_the_replaced_atom_Å": {"Ge": [2.54, 2.55, 2.57]}, "by_charge": {"+4": {"nearest_atoms_Å": {"S": [2.18, 2.23], "Ge": [2.52, 2.63]}, "guest_off_its_site_Å": 2.26, "largest_move_of_a_host_atom_Å": 1.27, "the_cell's_moment_μB": 0, "highest_filled_orbital": {"eV": -0.26, "percent_on_the_guest": 2}, "lowest_empty_orbital": {"eV": 1.17, "percent_on_the_guest": 7}}, "+2": {"nearest_atoms_Å": {"S": [2.24, 2.26], "Ge": [2.46, 2.63]}, "guest_off_its_site_Å": 1.11, "largest_move_of_a_host_atom_Å": 0.95, "the_cell's_moment_μB": 0, "highest_filled_orbital": {"eV": -0.07, "percent_on_the_guest": 10}, "lowest_empty_orbital": {"eV": 1.66, "percent_on_the_guest": 1}}, "+1": {"nearest_atoms_Å": {"S": [2.27], "Ge": [2.46, 2.49, 2.51]}, "guest_off_its_site_Å": 1.05, "largest_move_of_a_host_atom_Å": 1.02, "the_cell's_moment_μB": 1, "moment_on_the_guest_μB": 0.1, "highest_filled_orbital": {"eV": 0.21, "percent_on_the_guest": 9}, "lowest_empty_orbital": {"eV": 0.85, "percent_on_the_guest": 10}}, "0": {"nearest_atoms_Å": {"Ge": [2.46, 2.51, 2.51, 3.02, 3.03]}, "guest_off_its_site_Å": 0.26, "largest_move_of_a_host_atom_Å": 0.34, "the_cell's_moment_μB": 0, "highest_filled_orbital": {"eV": 0.01}, "lowest_empty_orbital": {"eV": 1.03, "percent_on_the_guest": 26}}, "-1": {"nearest_atoms_Å": {"Ge": [2.45, 2.46, 2.52, 2.53]}, "guest_off_its_site_Å": 0.1, "largest_move_of_a_host_atom_Å": 0.86, "the_cell's_moment_μB": 1, "moment_on_the_guest_μB": 0.16, "highest_filled_orbital": {"eV": 0.0, "percent_on_the_guest": 13}, "lowest_empty_orbital": {"eV": 0.7, "percent_on_the_guest": 16}}, "-2": {"nearest_atoms_Å": {"Ge": [2.46, 2.47, 2.47, 2.51]}, "guest_off_its_site_Å": 0.07, "largest_move_of_a_host_atom_Å": 0.95, "the_cell's_moment_μB": 0, "highest_filled_orbital": {"eV": 0.11, "percent_on_the_guest": 15}, "lowest_empty_orbital": {"eV": 1.67, "percent_on_the_guest": 1}}}}}, "structure": {"host": {"relaxed_in": "r²SCAN+rVV10", "relaxed_by": "our DFT code", "cell": {"a": 5.773, "b": 5.773, "c": 11.269, "alpha": 101.96, "beta": 101.63, "gamma": 101.46}, "sites": [["Ge", "2i", 0.1141, 0.2519, 0.1172], ["Ge", "2i", 0.2436, 0.6238, 0.6297], ["Ge", "2i", 0.2426, 0.8629, 0.371], ["Ge", "2i", 0.3783, 0.2491, 0.8775], ["Se", "2i", 0.299, 0.2985, 0.3499], ["S", "2i", 0.1939, 0.2135, 0.657], ["S", "2i", 0.2077, 0.6946, 0.1495], ["S", "2i", 0.2966, 0.8087, 0.8512]], "starting_structure": "an ordered model of a disordered alloy, made by putting other elements into a structure from the Materials Project or the Crystallography Open Database and relaxing it with the learned potential PET-OMat"}, "defect_in_r²SCAN+rVV10": {"supercell_vectors_Å": [[2.353, -11.303, 0.0], [-11.546, -0.059, -0.001], [-3.515, 2.827, -10.665]], "the_16_nearest_atoms_from_the_guest_by_charge_Å": {"+4": [["S", 0.68, 0.89, -1.88], ["S", 1.4, -1.74, 0.07], ["Ge", 0.57, 1.87, 1.56], ["Ge", -1.81, -1.86, 0.29], ["Ge", 0.77, -1.44, -2.81], ["S", -1.48, -2.06, -2.1], ["Ge", 0.19, -0.88, 3.33], ["Se", 3.7, 0.99, 0.21], ["S", 0.4, 3.84, 0.4], ["Ge", 3.19, 1.36, -2.26], ["Ge", 3.84, -1.5, 0.41], ["Ge", -2.83, 1.42, -2.83], ["Se", -0.98, 2.35, 3.42], ["S", 2.57, -0.51, 3.54], ["Ge", 2.5, 1.81, 3.34], ["Ge", -0.21, 4.04, -2.11]], "+2": [["S", 0.68, -1.68, -1.32], ["S", -2.06, 0.52, -0.82], ["Ge", -0.19, -1.62, 1.85], ["Ge", 2.25, 1.15, 0.7], ["Ge", -0.44, 1.51, -2.44], ["S", -2.28, -2.31, 0.94], ["Ge", -2.53, -1.9, -1.43], ["S", 3.13, 0.78, -1.5], ["Ge", 3.11, -1.61, -1.7], ["Ge", -3.35, 1.33, 1.51], ["S", -0.56, 3.74, -1.51], ["Ge", -1.01, 3.89, 0.9], ["S", -1.16, -0.53, 3.93], ["S", 3.61, -2.03, 0.67], ["S", 2.25, 3.54, 0.58], ["Ge", -0.56, -0.97, -4.25]], "+1": [["S", 1.8, -0.01, -1.39], ["Ge", 1.38, 1.04, 1.73], ["Ge", -1.39, 0.63, -1.95], ["Ge", -0.43, -2.34, 0.75], ["S", -0.06, -2.89, -1.57], ["S", 1.56, 3.16, 0.72], ["S", -1.4, 2.98, -1.61], ["Ge", 2.27, -2.38, -1.83], ["Ge", -1.84, 3.2, 0.79], ["S", 2.77, -2.7, 0.54], ["S", -2.87, -2.6, 0.54], ["Ge", 1.07, 3.36, -1.73], ["S", -3.68, 0.17, -1.44], ["Ge", 1.41, -1.53, 3.58], ["Se", 0.24, 1.71, 3.88], ["Ge", -4.12, 0.6, 0.93]], "0": [["Ge", -0.51, 0.37, -2.37], ["Ge", 2.36, 0.49, 0.65], ["Ge", 0.03, -2.42, 0.62], ["Ge", -0.89, 2.87, 0.24], ["Ge", -2.99, 0.27, 0.25], ["S", 2.91, -0.07, -1.72], ["S", 0.67, -2.91, -1.73], ["S", -0.54, 2.76, -2.09], ["S", -2.85, -0.12, -2.07], ["S", 2.32, 2.87, 0.16], ["S", -2.3, -2.91, 0.15], ["Ge", -1.39, 1.06, 3.27], ["Se", 1.16, 1.42, 3.41], ["S", -1.22, -1.36, 3.47], ["S", -3.27, 2.64, 0.15], ["Ge", 2.21, -1.73, 3.14]], "-2": [["Ge", 0.05, -2.43, 0.26], ["Ge", 2.4, 0.45, 0.25], ["Ge", -0.48, 0.35, -2.39], ["Ge", -1.08, 0.84, 2.06], ["Ge", -1.04, 3.08, 0.09], ["Ge", -3.23, 0.36, 0.09], ["S", 2.9, -0.01, -2.13], ["S", 0.58, -2.87, -2.11], ["S", -0.58, 2.79, -2.24], ["Se", 1.22, 1.48, 3.1], ["S", -2.89, -0.03, -2.24], ["S", -1.2, -1.46, 3.13], ["S", 2.29, 2.87, -0.11], ["S", -2.34, -2.84, -0.1], ["Ge", 2.15, -1.66, 2.91], ["S", -3.4, 2.75, -0.17]]}}}, "notes": {"on all the methods": ["Charges from +4 to −2 were calculated, in a supercell of 64 atoms whose images lie 11.5 Å apart. There, at one mean-value k-point, away from Γ, VASP relaxed 138 defect structures with PBEsol, and then, with r²SCAN+rVV10, the best at each charge that the defect held. A relaxation stops, often at its first step in the second functional, once it is predicted to gain under 4 meV more in the first or 8 meV in the second (16 after its first step), and that gain is counted. One that runs out of steps may have up to 50 meV left. The size correction (after Kumagai and Oba) uses a static permittivity of 17 to 21 by axis. Of the structures in PBEsol, 60 began from random distortions, at charges of +4, +3, +2, +1, 0, −1 and −2, and four of these came to no usable end. Where PBEsol left other forms near the best there, the lowest few were relaxed in r²SCAN+rVV10 too. Last, eleven in PBEsol began from the best structure of a nearby charge. That stage, with its finds carried to nearby charges, lowered the first supercell's own state by 0.09 eV at +4, 0.08 eV at +3 and 0.06 eV at 0. Since the first supercell's size can decide between close structures, two more of them, at charges of +4 and −1, were relaxed in r²SCAN+rVV10 in a larger one too. No clearly lower state came of that.", "No charge more positive than +4 was calculated, though it may reach one, so a level may be missing, and the formation energy too high.", "Only the nearest neighbours are listed, so longer bonds may be left out.", "Every value leaves out spin–orbit coupling, which in r²SCAN+rVV10 hardly changes the host's gap.", "The host was relaxed with its symmetry kept. On a coarser k-mesh that both codes took, VASP's gap with the supercell's PAW files differs from our DFT code's in HSE06 by +0.005 eV (+0.3%), and in DD-RSH-CAM by +0.045 eV (+2.9%). The conduction-band bottom is set by our DFT code's gap, so depths below it from VASP's cells would change by as much against VASP's own.", "DD-RSH-CAM's share of exact exchange comes from the electronic permittivity in r²SCAN, and wasn't made self-consistent. Fitted to the screening in the random-phase approximation on r²SCAN's bands, its inverse range is 1.26 Å⁻¹.", "The search can still miss a lower structure. In 91 settled defects of a random sample, twelve further random starting structures at each charge that they held lowered the least energy at some Fermi level by over 0.1 eV in 11, in r²SCAN's first supercell. The median of those falls was 0.4 eV (17% of the gap), and the largest 1.9 eV. Counting unstable charges too, 27 of 424 states fell by over 0.1 eV. This record's values include no such further random structures.", "At a charge of +4, +3 and 0, the stage with random starts replaced the search's earlier state, for a gain of under 0.5 eV. That earlier state may not have gone on to any larger supercell or hybrid, where it could be the lower. ", "To scale any error here, 0.1 eV is 6.2% of this crystal's gap in HSE06. The tests and other runs of ours that the methods' notes cite mostly used earlier builds of the programs."], "on r²SCAN+rVV10": ["Aligned by the mean electrostatic potential, HSE06's valence-band top lies 0.19 eV below r²SCAN+rVV10's, and its conduction-band bottom 0.19 eV above r²SCAN+rVV10's, whose gap is 1.24 eV with the supercell's settings. Unless it is said below, a deep level stays put while those edges move, so its depth changes by that edge's shift.", "With r²SCAN+rVV10, VASP also relaxed the states that are stable or nearly so in a larger supercell, of 144 atoms whose images lie 15.3 Å apart, and corrected them likewise. That changed their energies by −0.12 eV at +4, −0.02 eV at +3, +0.04 eV at +2, +0.07 eV at +1, +0.03 eV at 0, −0.02 eV at −1 and +0.04 eV at −2. In that cell they and the perfect crystal were last relaxed with four k-points in place of one, which by itself changed their energies by up to 0.07 eV. One more state was run in that cell, but at a charge of −1, a carrier that was held in the first cell didn't stay localised there by our test, which can be too strict, so its energy is less sure. The results include those changes, while the structures and the relaxation that follows a capture are the first cell's. Any other charge takes the change of the nearest one that was repeated. Counting from the valence-band top, the first cell alone gave (+2/+1) at 0.17 eV; (+1/0) at 0.36 eV; (0/−2) at 0.61 eV.", "The level (+4/+2) takes more than one electron at once (negative U), and there the charge +3 lies 0.30 eV higher. The level (0/−2) takes more than one electron at once, but there the charge −1 lies 0.01 eV higher, so near that a negative U isn't shown.", "At a charge of −2, it has 4 Ge at 2.45 to 2.47 Å, where Se had 3 Ge at 2.55 Å, and one Ge atom has moved 1.0 Å towards the defect's site. At a charge of 0, it has 3 Ge at 2.46 to 2.50 Å, where Se had 3 Ge at 2.55 Å, and lies 0.3 Å off the site. At a charge of +1, with one unpaired electron and 43% of the atoms' spin on two Ge and one Si, it has 1 S at 2.27 Å and 3 Ge at 2.45 to 2.49 Å, where Se had 3 Ge at 2.55 Å, and lies 1.0 Å off the site, and one Ge atom has moved 1.0 Å off its site. At a charge of +2, it has 2 S at 2.25 to 2.27 Å and 2 Ge at 2.46 to 2.62 Å, where Se had 3 Ge at 2.55 Å (of which 1 Ge is now 2.91 Å away), and lies 1.1 Å off the site, and one S atom has moved 1.0 Å towards the defect's site. At a charge of +4, it has 2 S at 2.19 to 2.24 Å and 2 Ge at 2.50 to 2.61 Å, where Se had 3 Ge at 2.55 Å (of which 1 Ge is now 4.25 Å away), and lies 2.2 Å off the site, and one Ge atom has moved 1.3 Å off its site.", "These energies put the crystal 27 meV per atom above its competing phases of other formulas, which is within the functional's error, so it is taken as level with them, which narrows the chemical potentials' range or fixes them.", "The following capture's numbers are only for information, and aren't settled, since a carrier didn't stay localised in the larger supercell. At a charge of 0 the defect can capture an electron from the conduction-band bottom, which frees 0.99 eV. The atoms then move, by 3.2 amu^½ Å in mass-weighted distance, and give 0.23 eV to phonons, so the emission peaks at 0.76 eV. Of that relaxation, 0.07 eV is the correction for the cell's size, mostly for the ions' polarisation beyond it. The motion and its forces are only those within the cell. By the forces that set off that motion, the phonons' mean energy is 20 meV, and so the Huang–Rhys factor is 11. That makes the band 0.16 eV wide at half its height in the cold, and 0.26 eV at 300 K. The two states' parabolas cross 0.63 eV up, which is the classical barrier to capture without light. Any error in HSE06's gap passes into these energies. This capture is at the level (0/−1), 0.63 eV above the valence-band top and 0.99 eV below the conduction-band bottom. That isn't among the levels above, since the state at a charge of −1 misses being stable by 0.01 eV where it comes nearest. In that state, with one unpaired electron, it has 5 Ge at 2.45 to 2.96 Å, where Se had 3 Ge at 2.55 Å.", "That near the valence-band top, and at so high a charge, (+4/+2) and (+2/+1) may not lie in the gap at all, given the error of the correction for the cell's size.", "The level (+4/+2) lies inside r²SCAN's own valence band, and would leave the gap if it moved with that edge to HSE06's. The charge +1 is stable by only 0.06 eV, which is within this method's error, so it may not be stable at all.", "The chemical potentials rest on energies at 0 K in r²SCAN+rVV10, by our DFT code, of the elements, the host and any competing phases, each relaxed within its symmetry and searched for lower magnetic states in small cells. Those phases were picked from lists of known and predicted crystals by earlier calculations and learned potentials' estimates, so one may have been missed. Unmeasured cells that seem to be only the host with a little of the guest weren't counted.", "The potentials depend on a compound of which our lists have no measured structure. If it isn't really so stable, the defect would usually cost less.", "At a charge of +4 it has moved so far that it is really an interstitial beside a vacancy."], "on HSE06": ["Our DFT code then relaxed the perfect cell and nine of the defect's structures in HSE06, on the same lattice but without dispersion forces. The perfect cell's atoms moved by up to 0.02 Å, which gained 0.02 eV, and the defect's structures were given the same moves beforehand. The valence-band top and the gap of 1.64 eV are HSE06's by our DFT code for the crystal's own cell, whose atoms were relaxed likewise, but on a k-mesh and with its symmetry kept. That widened the gap by 0.02 eV.", "At each structure's end our DFT code searched for a lower electronic state, with the net spin free. The atoms were held in that search, so it can miss a state that is lower only once they have moved. For the states that count it found none more than 0.03 eV lower.", "With r²SCAN+rVV10, VASP also relaxed the states that are stable or nearly so in a larger supercell, of 144 atoms whose images lie 15.3 Å apart, and corrected them likewise. That changed their energies by −0.12 eV at +4, −0.02 eV at +3, +0.04 eV at +2, +0.07 eV at +1, +0.03 eV at 0, −0.02 eV at −1 and +0.04 eV at −2. In that cell they and the perfect crystal were last relaxed with four k-points in place of one, which by itself changed their energies by up to 0.07 eV. One more state was run in that cell, but at a charge of −1, a carrier that was held in the first cell didn't stay localised there by our test, which can be too strict, so its energy is less sure. HSE06 wasn't run in that cell, and its energies at those charges are given the same changes. Any other charge takes the change of the nearest one that was repeated.", "As the Fermi level rises through the gap, the defect's charge goes from +4 to +2, then +1, then 0, then −1, then −2. (+4/+2) lies 0.13 eV above the valence-band top and 1.50 eV below the conduction-band bottom. It takes more than one electron at once (negative U), and there the charge +3 lies 0.30 eV higher. (+2/+1) lies 0.33 eV above the valence-band top and 1.31 eV below the conduction-band bottom. (+1/0) lies 0.39 eV above the valence-band top and 1.24 eV below the conduction-band bottom. (0/−1) lies 0.66 eV above the valence-band top and 0.98 eV below the conduction-band bottom. (−1/−2) lies 0.66 eV above the valence-band top and 0.97 eV below the conduction-band bottom.", "Counting from the valence-band top, the study from r²SCAN+rVV10's energies, in HSE06's gap of 1.62 eV on r²SCAN's structure, has (+4/+2) at 0.06 eV; (+2/+1) at 0.20 eV; (+1/0) at 0.32 eV; (0/−2) at 0.62 eV.", "At a charge of −2, it has 4 Ge at 2.45 to 2.50 Å, where Se had 3 Ge at 2.54 Å, and one Ge atom has moved 1.0 Å towards the defect's site. At a charge of −1, with one unpaired electron and 45% of the atoms' spin on one Ge and one Si, it has 4 Ge at 2.44 to 2.52 Å, where Se had 3 Ge at 2.54 Å, and one Ge atom has moved 0.9 Å towards the defect's site. At a charge of 0, it has 3 Ge at 2.45 to 2.51 Å, where Se had 3 Ge at 2.54 Å, and lies 0.3 Å off the site. At a charge of +1, with one unpaired electron and 45% of the atoms' spin on two Ge and one Si, it has 1 S at 2.26 Å and 3 Ge at 2.45 to 2.50 Å, where Se had 3 Ge at 2.54 Å, and lies 1.0 Å off the site, and one Ge atom has moved 1.0 Å off its site. At a charge of +2, it has 2 S at 2.25 Å and 2 Ge at 2.45 to 2.62 Å, where Se had 3 Ge at 2.54 Å (of which 1 Ge is now 2.92 Å away), and lies 1.1 Å off the site, and one S atom has moved 1.0 Å towards the defect's site.", "The defect's own relaxation in HSE06 gained 0.02 eV at +4, 0.03 eV at +3, 0.03 eV at +2, 0.02 eV at +1, 0.02 eV at 0, 0.01 eV at −1 and 0.02 eV at −2.", "At a charge of −1 the defect can capture an electron from the conduction-band bottom, which frees 0.97 eV. The atoms then move, by 2.4 amu^½ Å in mass-weighted distance, and give 0.27 eV to phonons, so the emission peaks at 0.70 eV. Of that relaxation, 0.07 eV is the correction for the cell's size, mostly for the ions' polarisation beyond it. The motion and its forces are only those within the cell. By the forces that set off that motion, the phonons' mean energy is 28 meV, and so the Huang–Rhys factor is 9.8. That makes the band 0.20 eV wide at half its height in the cold, and 0.29 eV at 300 K. The two states' parabolas cross 0.45 eV up, which is the classical barrier to capture without light. Any error in HSE06's gap passes into these energies. Stiff modes rule the phonons' mean energy, so the Huang–Rhys factor is a lower bound. This hybrid's light, as it's calculated here, wasn't checked against measurement. In r²SCAN+rVV10 a carrier at a charge of −1 didn't stay localised in the larger supercell. The hybrid wasn't run there, so the first cell's small size may be what holds its own, and this capture's numbers are less sure.", "That near the valence-band top, and at so high a charge, (+4/+2) may not lie in the gap at all, given the error of the correction for the cell's size.", "The charges +1 and −1 are stable by 0.03 eV at most, which is within this method's error, so they may not all be stable."], "on DD-RSH-CAM": ["Our DFT code then relaxed the perfect cell and nine of the defect's structures in DD-RSH-CAM, on the same lattice but without dispersion forces. The perfect cell's atoms moved by up to 0.01 Å, which gained 0.01 eV, and the defect's structures were given the same moves beforehand. The valence-band top and the gap of 1.57 eV are DD-RSH-CAM's by our DFT code for the crystal's own cell, whose atoms were relaxed likewise, but on a k-mesh and with its symmetry kept. That widened the gap by 0.01 eV. DD-RSH-CAM's share of exact exchange falls from 100% at short range to 9% at long range, which is the inverse of the crystal's electronic permittivity, and is half way between at 0.4 Å.", "At each structure's end our DFT code searched for a lower electronic state, with the net spin free. The atoms were held in that search, so it can miss a state that is lower only once they have moved. For the states that count it found none more than 0.03 eV lower.", "With r²SCAN+rVV10, VASP also relaxed the states that are stable or nearly so in a larger supercell, of 144 atoms whose images lie 15.3 Å apart, and corrected them likewise. That changed their energies by −0.12 eV at +4, −0.02 eV at +3, +0.04 eV at +2, +0.07 eV at +1, +0.03 eV at 0, −0.02 eV at −1 and +0.04 eV at −2. In that cell they and the perfect crystal were last relaxed with four k-points in place of one, which by itself changed their energies by up to 0.07 eV. One more state was run in that cell, but at a charge of −1, a carrier that was held in the first cell didn't stay localised there by our test, which can be too strict, so its energy is less sure. DD-RSH-CAM wasn't run in that cell, and its energies at those charges are given the same changes. Any other charge takes the change of the nearest one that was repeated.", "As the Fermi level rises through the gap, the defect's charge goes from +4 to +2, then +1, then 0, then −1, then −2. (+4/+2) lies 0.14 eV above the valence-band top and 1.43 eV below the conduction-band bottom. It takes more than one electron at once (negative U), and there the charge +3 lies 0.30 eV higher. (+2/+1) lies 0.34 eV above the valence-band top and 1.24 eV below the conduction-band bottom. (+1/0) lies 0.39 eV above the valence-band top and 1.19 eV below the conduction-band bottom. (0/−1) lies 0.68 eV above the valence-band top and 0.90 eV below the conduction-band bottom. (−1/−2) lies 0.68 eV above the valence-band top and 0.89 eV below the conduction-band bottom.", "Counting from the valence-band top, the study from r²SCAN+rVV10's energies, in HSE06's gap of 1.6 eV, has (+4/+2) at 0.06 eV; (+2/+1) at 0.20 eV; (+1/0) at 0.32 eV; (0/−2) at 0.62 eV. That puts (+4/+2) 1.56 eV, (+2/+1) 1.42 eV, (+1/0) 1.30 eV and (0/−2) 1.00 eV below HSE06's conduction-band bottom.", "At a charge of −2, it has 4 Ge at 2.46 to 2.51 Å, where Se had 3 Ge at 2.55 Å, and one Ge atom has moved 0.9 Å towards the defect's site. At a charge of −1, with one unpaired electron and 41% of the atoms' spin on one Ge and one Si, it has 4 Ge at 2.45 to 2.53 Å, where Se had 3 Ge at 2.55 Å, and one Ge atom has moved 0.9 Å towards the defect's site. At a charge of 0, it has 3 Ge at 2.46 to 2.51 Å, where Se had 3 Ge at 2.55 Å, and lies 0.3 Å off the site. At a charge of +1, with one unpaired electron and 43% of the atoms' spin on two Ge and one Si, it has 1 S at 2.27 Å and 3 Ge at 2.46 to 2.51 Å, where Se had 3 Ge at 2.55 Å, and lies 1.0 Å off the site, and one Ge atom has moved 1.0 Å off its site. At a charge of +2, it has 2 S at 2.25 Å and 2 Ge at 2.46 to 2.63 Å, where Se had 3 Ge at 2.55 Å (of which 1 Ge is now 2.92 Å away), and lies 1.1 Å off the site, and one S atom has moved 0.9 Å towards the defect's site.", "The defect's own relaxation in DD-RSH-CAM gained 0.02 eV at +4, 0.03 eV at +3, 0.02 eV at +2, 0.02 eV at +1, 0.01 eV at 0, 0.01 eV at −1 and 0.02 eV at −2.", "At a charge of −1 the defect can capture an electron from the conduction-band bottom, which frees 0.89 eV. The atoms then move, by 2.3 amu^½ Å in mass-weighted distance, and give 0.24 eV to phonons, so the emission peaks at 0.65 eV. Of that relaxation, 0.07 eV is the correction for the cell's size, mostly for the ions' polarisation beyond it. The motion and its forces are only those within the cell. By the forces that set off that motion, the phonons' mean energy is 27 meV, and so the Huang–Rhys factor is 8.7. That makes the band 0.19 eV wide at half its height in the cold, and 0.27 eV at 300 K. The two states' parabolas cross 0.45 eV up, which is the classical barrier to capture without light. Any error in DD-RSH-CAM's gap passes into these energies. Stiff modes rule the phonons' mean energy, so the Huang–Rhys factor is a lower bound. This hybrid's light, as it's calculated here, wasn't checked against measurement. In r²SCAN+rVV10 a carrier at a charge of −1 didn't stay localised in the larger supercell. The hybrid wasn't run there, so the first cell's small size may be what holds its own, and this capture's numbers are less sure.", "That near the valence-band top, and at so high a charge, (+4/+2) may not lie in the gap at all, given the error of the correction for the cell's size.", "The charges +1 and −1 are stable by 0.02 eV at most, which is within this method's error, so they may not all be stable."]}, "run_times": ["HSE06 single point, with a search for lower states, in our DFT code, 2 runs (64 atoms): 89 to 176 s each on 8 vCPUs (AMD EPYC).", "HSE06 relaxation, with a search for lower states, in our DFT code, 10 runs (64 atoms): 109 to 2,562 s each on 8 vCPUs (AMD EPYC, Intel Xeon).", "HSE06 band edges of the host in our DFT code, 2 runs (16 atoms): 18 to 26 s each on 16 vCPUs (AMD EPYC).", "HSE06 relaxation of the host's own cell in our DFT code (16 atoms): 64 s on 8 vCPUs (Intel Xeon).", "DD-RSH-CAM single point, with a search for lower states, in our DFT code, 2 runs (64 atoms): 128 to 337 s each on 8 vCPUs (AMD EPYC).", "DD-RSH-CAM relaxation, with a search for lower states, in our DFT code, 10 runs (64 atoms): 144 to 1,127 s each on 8 vCPUs (AMD EPYC, Intel Xeon).", "DD-RSH-CAM band edges of the host in our DFT code, 2 runs (16 atoms): 22 to 32 s each on 16 vCPUs (AMD EPYC).", "DD-RSH-CAM relaxation of the host's own cell in our DFT code (16 atoms): 215 s on 8 vCPUs (Intel Xeon).", "HSE06 single point of a reference in our DFT code, 2 runs (2 to 3 atoms): 7 to 17 s each on 8 vCPUs (AMD EPYC).", "r²SCAN+rVV10 single point, with a search for lower states, in our DFT code, 6 runs (64 atoms): 53 to 114 s each on 8 vCPUs (AMD EPYC, Intel Xeon).", "r²SCAN+rVV10 single point of a reference in our DFT code, 2 runs (2 to 3 atoms): 3 s each on 8 vCPUs (AMD EPYC).", "G₀W₀ of the host in our DFT code (16 atoms): 107 s on 16 vCPUs (Intel Xeon).", "G₀W₀ of a doped supercell in our DFT code, 2 runs (64 atoms): 86 to 89 s each on 16 vCPUs (AMD EPYC)."]}